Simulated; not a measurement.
{"formula": "Tl3VS4", "space_group": "I-43m", "property": "the gap and the moments in a hybrid functional", "method": {"name": "a hybrid functional, starting from the crystal as relaxed in r²SCAN+rVV10", "program": "dft", "settings": {"hybrid": "r2SCAN0"}, "run_in": "r²SCAN0", "as_run": ["The DFT code calculated the crystal as relaxed in r²SCAN+rVV10, with no atom moved, in r²SCAN0, which has 25% exact exchange at every range, with the rest of exchange and correlation from r²SCAN."], "in_general": "Bands and any moments are made self-consistent in the hybrid from the ground state's magnetic order, with atoms held and without spin–orbit coupling. The less a crystal screens, the more exact exchange it needs. In our tests against 125 nonmagnetic solids' measured gaps, HSE06 was mostly nearer where PBE0 gave under 5 eV, which averaged 0.5 too wide. PBE0 was nearer above. Beyond 6.5 eV both fell short. The DFT code gives the levels and the moments, and our own scripts find the band edges among them.", "caveats": ["Spin–orbit coupling, which is left out, may narrow this gap. In our tests on 202 insulators with thallium, pooled over methods from PBE and r²SCAN to hybrids and G₀W₀, it took 0.15 eV off the gap in the median, and up to 1.0."]}, "notes": ["The DFT code calculated the crystal as relaxed in r²SCAN+rVV10, with no atom moved, in r²SCAN0, which has 25% exact exchange at every range, with the rest of exchange and correlation from r²SCAN."], "values": {"band_gap_by_r²SCAN0_in_eV": 3.61}, "structure": {"cell": {"a": 7.503}, "sites": [["Tl", "6b", 0, 0.5, 0.5], ["V", "2a", 0, 0, 0], ["S", "8c", 0.1657, 0.1657, 0.1657]], "relaxed_in": "r²SCAN+rVV10", "starting_structure": "a measured one from the Crystallography Open Database"}, "notes_on_the_results": {"notes": ["Band gap (r²SCAN0): 3.61 eV, direct, at N. Spin–orbit coupling, which is left out, may narrow this gap. In our tests on 202 insulators with thallium, pooled over methods from PBE and r²SCAN to hybrids and G₀W₀, it took 0.15 eV off the gap in the median, and up to 1.0. r²SCAN+rVV10's own gap is 2.11 eV, and direct."]}, "run_times": {"this_calculation": ["r²SCAN0 single point (8 atoms, 4×4×4 k-mesh): 11 s on 16 vCPUs (AMD EPYC)."]}}